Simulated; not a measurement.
{"material": "amorphous SiO₂/largely crystalline HfO₂ with an oxide layer of 75% Zr and 25% Lu", "family": "dipole layers between amorphous silica and largely crystalline hafnia", "design": {"dopant": "Zr", "codopant": "Lu", "share": 25}, "added_cations_1e14_per_cm2": {"Lu": 1.81, "Zr": 5.44}, "method": "Learned potentials made this structure. NEP89 quenched the two films, and PET-MAD relaxed them, and then, with every mass set to 25 u, melted the middle of the stack at 5000 K, held it at 3200 K for 4.5 ps, cooled it to 1400 K in 9 ps and then to 100 K, and relaxed it. r²SCAN at 500 eV (PAW, Γ point, dipole correction) then relaxed it for up to 12 steps, towards 0.12 eV/Å. Atoms tagged 0 stayed where the potentials put them, and those tagged 2 moved as one body. The undoped stacks' and crystalline oxides' values were calculated beforehand in the DFT code, with the same PAW files. A threshold shift is the vacuum step of a blank, which is the same stack with a layer of HfO₂, less this stack's.", "check_against_measurements": "This method missed its check: for six elements, differences between mean shifts were 0.32 V off, where 0.25 was allowed and predicting no change gives 0.44. That supports a large change's direction, and not its size. The other quantities are unchecked. No measured shift was compared for Lu. No measured shift was compared for Zr.", "limits": "There is no silicon channel, gate metal or fixed charge, and the layer was put at the interface by hand. The potentials have no explicit long-range electrostatics. PET-MAD's energies favour large dipoles more than r²SCAN's do, so it probably exaggerates differences between layers. The slab's free faces can set its gap. The melt's height is fixed by an assumed volume for each oxide, which the added thickness mostly repeats.", "note": "This is one small glass. Its step scatters from glass to glass by 0.6 to 1.2 V, depending on the layer, so only the mean of many is a prediction. A state's shares are as the DFT code divides it among the atoms, and another division would give other shares.", "zero_of_the_shifts": "The blank only adds HfO₂ to HfO₂, which should shift nothing, yet its vacuum step lies 0.26 ± 0.05 V from that of the stack with no layer, for an unknown cause. So the zero of these shifts is unsure by about that much, and those from the blank were mostly more negative than the measured ones. This layer's mean shift is negative from the blank and positive from the stack with no layer, so the calculation doesn't show which way it moves a threshold.", "threshold_shift_of_all_cells_V": {"mean": -0.093, "standard_error": 0.061, "cells": 127, "mean_from_the_stack_with_no_layer": 0.165}, "r2SCAN": {"vacuum_step_hafnia_less_silica_eV": 0.043, "slab_gap_eV": 3.291, "highest_filled_state_shares": {"O": 0.95, "Si": 0.0, "Hf": 0.05, "Lu": 0.0, "Zr": 0.0}, "lowest_empty_state_shares": {"O": 0.36, "Si": 0.04, "Hf": 0.0, "Lu": 0.03, "Zr": 0.57}, "threshold_shift_V": -1.904, "largest_force_left_eV_per_angstrom": 0.108, "dopants": {"Lu": {"effective_coordination_number": 5.11, "oxygen_bond_angstrom": 2.185, "share_of_its_oxygens_on_Si": 0.5, "share_of_its_oxygens_on_Hf": 0.33}, "Zr": {"effective_coordination_number": 4.85, "oxygen_bond_angstrom": 2.051, "share_of_its_oxygens_on_Si": 0.3, "share_of_its_oxygens_on_Hf": 0.43}}, "Si_O_Si_bridges": 43, "oxygens_on_one_Si": 10, "O_O_bonds": 0}, "structure_from_the_learned_potentials": {"cell_angstrom": [10.5, 10.5, 29.0], "elements": "O O O O Si O Si O O O O O Si O O Si Si Si O Si Si O O O Si O Si O O Si O O O Si O O O O O Si Si O O Si O O O O O Si Si O O O O O O Si Si O Si O O O Si Si O O Si O O Si O Hf Hf O O O O O O O O O O O O Hf O O Hf Hf O O O Hf Hf O O Hf O Hf Hf O Hf Hf Hf Hf O O Hf O Hf O O O O O O O O O O Hf O O O O Hf Hf Hf Hf O O O O Hf O Hf O O Hf O O Lu O Zr O O Zr O Zr Zr O O Lu Zr O O O O O O Zr O O O", "tags": "01001111001000010100011011110001001000001110110010001011111100011010110121211222221112211222122211121112112111222212111121112122211212222221211111111111111111111111111", "positions_angstrom": [[7.958, 3.794, 7.553], [6.157, 8.589, 9.968], [5.118, 6.359, 5.253], [9.864, 5.05, 6.002], [3.012, 9.417, 9.541], [0.719, 3.024, 9.719], [3.257, 4.064, 10.774], [6.409, 2.5, 11.976], [9.252, 0.925, 7.704], [0.346, 1.408, 5.571], [4.719, 4.41, 11.243], [6.62, 9.999, 7.567], [1.799, 3.466, 8.515], [5.679, 4.941, 7.342], [5.818, 0.955, 5.394], [0.184, 7.243, 12.212], [1.825, 1.175, 6.249], [3.061, 0.229, 14.392], [1.164, 7.209, 6.46], [4.845, 2.131, 5.944], [5.746, 4.946, 5.709], [6.55, 3.661, 9.617], [6.904, 5.109, 11.953], [1.703, 10.051, 6.254], [2.39, 1.147, 11.625], [3.164, 0.343, 12.762], [7.334, 8.166, 10.976], [6.808, 7.604, 12.44], [5.318, 7.782, 7.582], [0.31, 5.913, 7.034], [3.46, 8.271, 5.908], [2.941, 2.688, 11.566], [8.858, 8.914, 8.733], [5.643, 9.071, 8.516], [3.265, 8.138, 10.504], [2.117, 8.838, 8.333], [7.311, 4.863, 5.244], [4.976, 3.59, 5.192], [1.847, 2.175, 7.537], [2.095, 8.552, 6.734], [9.45, 7.508, 9.371], [6.677, 5.173, 16.771], [7.373, 0.606, 9.661], [9.296, 1.217, 6.075], [7.698, 6.968, 18.533], [3.221, 3.731, 9.19], [4.357, 10.012, 8.834], [9.771, 6.56, 8.059], [8.15, 6.985, 10.216], [6.4, 3.652, 8.026], [5.002, 7.804, 5.982], [8.697, 2.614, 5.499], [0.05, 7.714, 10.579], [8.28, 0.032, 5.525], [9.783, 0.65, 10.135], [9.108, 2.687, 11.498], [2.49, 5.474, 10.992], [8.746, 0.061, 8.961], [6.196, 3.85, 11.158], [1.79, 7.386, 12.514], [6.719, 10.214, 5.93], [3.318, 1.574, 5.671], [5.481, 2.404, 7.455], [0.834, 1.458, 11.933], [10.408, 2.048, 10.735], [8.514, 4.124, 6.056], [2.42, 0.232, 10.286], [6.064, 8.851, 5.305], [5.916, 6.252, 12.742], [8.179, 9.413, 11.569], [1.253, 4.799, 7.766], [3.008, 6.936, 11.571], [6.247, 2.411, 21.984], [6.23, 0.91, 18.338], [7.711, 2.409, 23.376], [6.625, 0.46, 16.384], [2.082, 2.425, 18.209], [0.993, 5.912, 21.987], [0.994, 9.416, 21.984], [0.996, 2.415, 21.993], [8.969, 9.425, 21.786], [3.758, 7.665, 23.743], [7.47, 2.688, 17.804], [4.967, 0.711, 20.129], [2.493, 8.042, 19.248], [6.564, 4.157, 23.806], [3.721, 9.426, 21.787], [0.889, 0.803, 18.522], [5.08, 9.624, 18.03], [3.756, 4.163, 23.753], [5.134, 7.66, 22.277], [7.716, 5.908, 23.375], [0.784, 3.946, 16.462], [1.319, 7.664, 23.796], [8.972, 2.412, 21.794], [5.128, 0.662, 22.276], [6.082, 4.152, 18.426], [2.976, 4.97, 14.73], [8.878, 5.292, 15.195], [10.378, 0.665, 22.278], [10.287, 0.926, 20.114], [8.155, 6.579, 16.618], [3.931, 9.354, 19.723], [6.569, 7.66, 23.802], [3.483, 5.942, 19.572], [3.518, 2.414, 19.702], [7.716, 9.413, 23.372], [0.91, 4.105, 18.508], [10.143, 4.138, 20.128], [4.922, 2.463, 18.234], [2.466, 5.912, 23.372], [6.243, 9.411, 21.987], [2.464, 2.413, 23.381], [9.004, 4.164, 23.75], [7.528, 4.199, 19.869], [1.312, 0.662, 23.805], [7.916, 2.819, 14.804], [4.361, 5.29, 17.872], [10.183, 7.369, 19.966], [7.23, 8.155, 15.61], [9.003, 0.661, 23.751], [10.394, 3.31, 14.2], [4.872, 4.231, 20.146], [8.748, 5.816, 19.711], [6.561, 0.662, 23.802], [4.442, 7.388, 15.981], [3.754, 0.665, 23.749], [1.315, 4.166, 23.808], [10.381, 7.664, 22.274], [8.741, 2.391, 19.636], [0.731, 7.684, 18.359], [10.38, 4.161, 22.282], [4.815, 7.548, 20.154], [8.971, 5.914, 21.79], [9.008, 7.666, 23.743], [3.723, 5.909, 21.79], [2.465, 9.416, 23.371], [3.721, 2.417, 21.795], [5.128, 4.158, 22.281], [9.404, 5.092, 17.843], [6.245, 5.908, 21.991], [0.322, 8.988, 15.359], [1.702, 5.943, 18.241], [10.018, 2.352, 17.976], [8.868, 4.36, 13.204], [10.076, 8.197, 13.438], [9.186, 3.562, 16.212], [5.076, 3.222, 15.364], [4.595, 10.455, 14.884], [4.683, 5.31, 15.723], [7.651, 0.774, 19.613], [7.768, 1.038, 11.558], [6.253, 1.749, 14.887], [2.472, 1.616, 14.95], [10.116, 7.496, 16.574], [8.101, 9.153, 13.851], [1.742, 3.461, 14.842], [10.063, 5.79, 12.353], [7.052, 0.435, 13.365], [2.532, 0.428, 19.601], [2.399, 4.188, 19.932], [2.142, 9.496, 14.822], [5.995, 5.793, 14.237], [5.414, 9.006, 16.134], [9.446, 10.223, 15.06], [4.43, 6.716, 12.308], [0.806, 9.597, 17.442]]}, "structure_after_r2SCAN": {"cell_angstrom": [10.5, 10.5, 29.0], "elements": "O O O O Si O Si O O O O O Si O O Si Si Si O Si Si O O O Si O Si O O Si O O O Si O O O O O Si Si O O Si O O O O O Si Si O O O O O O Si Si O Si O O O Si Si O O Si O O Si O Hf Hf O O O O O O O O O O O O Hf O O Hf Hf O O O Hf Hf O O Hf O Hf Hf O Hf Hf Hf Hf O O Hf O Hf O O O O O O O O O O Hf O O O O Hf Hf Hf Hf O O O O Hf O Hf O O Hf O O Lu O Zr O O Zr O Zr Zr O O Lu Zr O O O O O O Zr O O O", "tags": "01001111001000010100011011110001001000001110110010001011111100011010110121211222221112211222122211121112112111222212111121112122211212222221211111111111111111111111111", "positions_angstrom": [[7.958, 3.794, 7.553], [6.172, 8.596, 9.964], [5.118, 6.359, 5.253], [9.864, 5.05, 6.002], [3.026, 9.386, 9.54], [0.748, 3.01, 9.726], [3.3, 4.016, 10.753], [6.485, 2.458, 11.972], [9.252, 0.925, 7.704], [0.346, 1.408, 5.571], [4.757, 4.326, 11.262], [6.62, 9.999, 7.567], [1.799, 3.466, 8.515], [5.679, 4.941, 7.342], [5.818, 0.955, 5.394], [0.24, 7.161, 12.164], [1.825, 1.175, 6.249], [3.171, 0.102, 14.339], [1.164, 7.209, 6.46], [4.845, 2.131, 5.944], [5.746, 4.946, 5.709], [6.56, 3.623, 9.605], [6.964, 5.077, 11.889], [1.703, 10.051, 6.254], [2.436, 1.092, 11.617], [3.272, 0.294, 12.71], [7.356, 8.154, 10.959], [6.851, 7.576, 12.418], [5.318, 7.782, 7.582], [0.31, 5.913, 7.034], [3.46, 8.271, 5.908], [2.964, 2.637, 11.53], [8.858, 8.914, 8.733], [5.643, 9.071, 8.516], [3.31, 8.093, 10.464], [2.117, 8.838, 8.333], [7.311, 4.863, 5.244], [4.976, 3.59, 5.192], [1.847, 2.175, 7.537], [2.095, 8.552, 6.734], [9.457, 7.504, 9.367], [6.829, 5.023, 16.691], [7.415, 0.609, 9.672], [9.296, 1.217, 6.075], [7.834, 6.796, 18.49], [3.242, 3.708, 9.162], [4.357, 10.012, 8.834], [9.771, 6.56, 8.059], [8.149, 6.97, 10.179], [6.4, 3.652, 8.026], [5.002, 7.804, 5.982], [8.697, 2.614, 5.499], [0.072, 7.688, 10.553], [8.28, 0.032, 5.525], [9.856, 0.614, 10.108], [9.166, 2.639, 11.484], [2.554, 5.436, 10.945], [8.774, 0.054, 8.968], [6.244, 3.802, 11.154], [1.844, 7.323, 12.468], [6.719, 10.214, 5.93], [3.318, 1.574, 5.671], [5.481, 2.404, 7.455], [0.882, 1.394, 11.932], [10.466, 2.003, 10.735], [8.514, 4.124, 6.056], [2.418, 0.19, 10.274], [6.064, 8.851, 5.305], [5.982, 6.206, 12.698], [8.245, 9.374, 11.532], [1.253, 4.799, 7.766], [3.07, 6.887, 11.535], [6.433, 2.212, 21.899], [6.406, 0.699, 18.278], [7.898, 2.21, 23.291], [6.783, 0.26, 16.313], [2.271, 2.258, 18.124], [1.18, 5.712, 21.902], [1.18, 9.217, 21.898], [1.183, 2.216, 21.908], [9.156, 9.226, 21.701], [3.944, 7.466, 23.657], [7.663, 2.513, 17.668], [5.153, 0.512, 20.042], [2.667, 7.854, 19.171], [6.75, 3.958, 23.721], [3.907, 9.227, 21.702], [1.086, 0.632, 18.427], [5.261, 9.426, 17.96], [3.942, 3.964, 23.668], [5.32, 7.461, 22.192], [7.902, 5.709, 23.29], [0.908, 3.769, 16.381], [1.505, 7.465, 23.71], [9.158, 2.213, 21.709], [5.314, 0.463, 22.191], [6.258, 3.959, 18.329], [3.11, 4.835, 14.674], [9.017, 5.151, 15.156], [10.564, 0.465, 22.193], [10.492, 0.753, 20.017], [8.296, 6.44, 16.574], [4.107, 9.155, 19.649], [6.755, 7.46, 23.717], [3.654, 5.759, 19.506], [3.705, 2.229, 19.619], [7.903, 9.214, 23.287], [1.094, 3.926, 18.435], [10.32, 3.95, 20.04], [5.118, 2.256, 18.154], [2.652, 5.712, 23.287], [6.43, 9.212, 21.902], [2.651, 2.214, 23.296], [9.19, 3.964, 23.664], [7.708, 3.992, 19.766], [1.498, 0.462, 23.72], [8.059, 2.69, 14.729], [4.523, 5.098, 17.796], [10.372, 7.161, 19.868], [7.354, 8.005, 15.546], [9.189, 0.462, 23.666], [10.544, 3.214, 14.061], [5.053, 4.038, 20.049], [8.906, 5.633, 19.641], [6.747, 0.463, 23.716], [4.537, 7.248, 15.939], [3.94, 0.465, 23.664], [1.502, 3.966, 23.722], [10.567, 7.465, 22.189], [8.934, 2.2, 19.562], [0.92, 7.491, 18.279], [10.566, 3.962, 22.196], [4.987, 7.351, 20.068], [9.157, 5.715, 21.705], [9.194, 7.466, 23.658], [3.91, 5.71, 21.705], [2.651, 9.217, 23.286], [3.907, 2.217, 21.71], [5.314, 3.959, 22.196], [9.549, 4.93, 17.772], [6.431, 5.708, 21.905], [0.469, 8.847, 15.334], [1.876, 5.754, 18.147], [10.199, 2.172, 17.894], [8.966, 4.277, 13.191], [10.129, 8.074, 13.401], [9.306, 3.404, 16.195], [5.211, 3.099, 15.331], [4.699, 10.34, 14.84], [4.802, 5.179, 15.68], [7.846, 0.592, 19.523], [7.833, 0.996, 11.578], [6.395, 1.633, 14.901], [2.548, 1.458, 14.935], [10.242, 7.348, 16.523], [8.228, 9.075, 13.853], [1.862, 3.324, 14.756], [10.138, 5.698, 12.248], [7.146, 0.347, 13.351], [2.722, 0.244, 19.494], [2.578, 4.001, 19.857], [2.267, 9.335, 14.698], [6.082, 5.716, 14.176], [5.532, 8.855, 16.057], [9.616, 10.104, 15.04], [4.499, 6.674, 12.252], [1.012, 9.42, 17.349]]}, "run_times": ["melt and quench of 2 cells with the learned potential PET-MAD, 64 runs (167 atoms): 2,313 to 8,141 s each on 4 vCPUs (AMD EPYC, Intel Xeon).", "r²SCAN relaxation, 128 runs (167 atoms): 123 to 738 s each on 16 vCPUs (AMD EPYC, Intel Xeon).", "HSE06 single point, 4 runs (167 atoms): 659 to 696 s each on 16 vCPUs (AMD EPYC)."]}